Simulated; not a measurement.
{"step": "cyclo[CCH2CHCHCHCH2CH2CH]* → cyclo[CCHCH2CH2CHCHCHCH]* + H*", "face": "θ-CuAl₂(101)", "about": "Part of a network of reactions for the thermal atomic layer deposition of CuAl2 on itself. The slab was cut from the crystal at rev-vdW-DF2's lattice (a = 6.044, c = 4.870 Å), and is 6.3 Å thick, with its lowest 42% of atoms held and Al and Cu outermost. In rev-vdW-DF2 its surface energy is 20% above that of the lowest face that was tried, (001), at chemical potentials midway between those of the film's equilibria with its two neighbouring solids. In rev-vdW-DF2's tests of this slab with Cl, CO and an adatom, a finer k-mesh than the energies' moved an energy of adsorption by up to 0.03 eV (2.5%), a wider cell (where the site was the same) by 0.01 eV (1.1%), and more held layers by 0.11 eV (10.4%), where the percentages are of those energies' mean size. By rev-vdW-DF2's static energies this ending would take up more Al even at the film's Al-poor limit, so a lone fragment here binds to a face that would probably be partly covered. The film is taken to be this form of the crystal, though it may grow in another, or be amorphous.", "method": "Plane-wave PAW DFT in our DFT code. rev-vdW-DF2 made the structures and vibrations, from starts that learned potentials proposed, and r²SCAN+rVV10, optB88-vdW and RPBE are single points on those structures. optB88-vdW is close kin to rev-vdW-DF2, so their agreement shows little, and RPBE has no dispersion, so it binds large fragments too weakly. A star marks what is adsorbed. Each fragment is alone in its cell on a clean face, where a film that grows is crowded and rough. Energies are electronic, with no zero-point energy unless they say so. The slab is Al48Cu24, with its lowest 30 atoms held, in a cell of 1.41 nm² by 22.5 Å, with a dipole correction. Its k-mesh is 2×2 shifted for structures and 3×3 shifted for energies, which are extrapolated from a Gaussian smearing of 0.2 eV. Each energy had a search for lower electronic states. rev-vdW-DF2's also tested for a magnet, and the other methods have spin only where it found one. Wavenumbers are with the slab held still, so by the reduced mass the stretch of a bond to one of its atoms is too low, by up to about half where that atom is much the lighter. Reactants and products are each at their lowest found, and apart, from runs that aren't among those timed here. Atoms count as bonded within 1.22 times the sum of their covalent radii plus 0.1 Å, and hollows of different stacking aren't told apart.", "search": "The learned potential PET-MAD began 18 scans and 40 guesses with the bonds half made, and refined the lowest, which it also tried at 24 other places. Another learned potential climbed from 32 copies of the lowest tops. DFT tried 2 of the lowest paths, and a lower one may exist. Moves between sites and conformers are taken to be faster than the step. One calculator jumped between all these structures, which is the likely cause of any warning on its trajectory's energy.", "known_errors": ["Against 15 barriers of small molecules on Ru, Rh, Ir and NiAl, derived from measurements (three are those of functionals that match molecular beams, one of them RPBE), the mean absolute error was 0.41 eV (46% of the mean size) in rev-vdW-DF2, 0.50 (55%) in r²SCAN+rVV10, 0.35 (39%) in optB88-vdW and 0.16 (18%) in RPBE. On average rev-vdW-DF2 put the 7 from the gas 0.56 eV (77%) too low, the 5 splittings on the surface 0.29 eV (31%) too low and the 3 recombinations 0.28 eV (22%) too high. In rev-vdW-DF2, 29 differences between them of over 0.2 eV (0.87 on average) were 58% off, and 86% had the right sign. So rev-vdW-DF2 missed our pass mark (0.2 eV and 25%, with differences under 50% off and 85% right in sign). RPBE met it. Trends between faces are barely tested. No measured case had a halogen, a precursor or a large ligand, or was on Mo or a silicide.", "A random 162 steps were searched again on PET-MAD alone, about three times as hard and from another seed. In rev-vdW-DF2 its top was over 0.1 eV lower (about 14% of a typical barrier) in 24, and that much higher in 11. Only 10 of the lower ones were converged saddles that lead to the products, and those were at most 0.5 eV lower.", "As a test of the program alone, VASP made r²SCAN+rVV10 single points on the same structures for 1099 steps of smaller fragments without spin. Its barriers differed from our DFT code's by a mean 0.004 eV (0.6% of their mean size), and by at most 0.03."], "outcome": "The top is a saddle that was converged on DFT's forces, with a negative curvature along its mode. DFT relaxations from its two sides gave the structures before and after it. Those could stop at 0.05 eV/Å, so either may be a shelf and no true minimum.", "top_above_the_reactants_eV": {"rev-vdW-DF2": 1.13, "r²SCAN+rVV10": 1.23, "optB88-vdW": 1.18, "RPBE": 1.18, "range": "0.10 eV, 8% of their mean size (0.10 eV without RPBE)"}, "reaction_energy_eV": {"rev-vdW-DF2": 0.24, "r²SCAN+rVV10": 0.21, "optB88-vdW": 0.24, "RPBE": 0.29, "range": "0.08 eV, 33% of their mean size (0.03 eV without RPBE)", "signs": "agree"}, "rates": {"about": "By transition-state theory, at kT/h over the highest in free energy of the top and the two sides, with no tunnelling, diffusion or count of equivalent paths. Where two fragments meet, a constant is per site, and is to be multiplied by both coverages. The adsorbate's atoms vibrate harmonically on a rigid slab, with imaginary modes and those under 50 cm⁻¹ raised to that, which understates the entropy of what is loosely bound.", "°C": [200, 300, 400], "forward": {"rev-vdW-DF2_zero_point_change_to_the_top_eV": -0.2, "rev-vdW-DF2_prefactor_over_the_top_at_300_°C_per_s": "5.2e+12", "log10_rate_constant_per_s": {"rev-vdW-DF2": [2.7, 4.5, 5.8], "r²SCAN+rVV10": [1.7, 3.7, 5.1], "optB88-vdW": [2.2, 4.1, 5.4], "RPBE": [2.2, 4.1, 5.4], "range": [1.0, 0.8, 0.7], "range_without_RPBE": [1.0, 0.8, 0.7]}}, "backward": {"rev-vdW-DF2_zero_point_change_to_the_top_eV": -0.04, "rev-vdW-DF2_prefactor_over_the_top_at_300_°C_per_s": "6.5e+12", "log10_rate_constant_per_s": {"rev-vdW-DF2": [3.7, 5.3, 6.5], "r²SCAN+rVV10": [2.4, 4.3, 5.6], "optB88-vdW": [3.2, 4.9, 6.1], "RPBE": [3.7, 5.3, 6.5], "range": [1.3, 1.0, 0.9], "range_without_RPBE": [1.3, 1.0, 0.9]}}}, "in_rev-vdW-DF2": {"apart": {"cyclo[CCH2CHCHCHCH2CH2CH]*": "C to 1 Al and 1 Cu; C to 1 Cu; C to 1 Al", "cyclo[CCHCH2CH2CHCHCHCH]*": "C to 1 Al and 1 Cu; C to 1 Al (×2); C to 1 Cu", "H*": "H to 1 Al and 1 Cu"}, "along_the_path": {"before": {"eV_against_the_top_on_the_structures_mesh": -1.12, "parting_C16–H18_Å": 1.11, "bonded": "C to 1 Al and 1 Cu; C to 1 Cu; C to 1 Al"}, "top": {"eV_against_the_top_on_the_structures_mesh": 0.0, "parting_C16–H18_Å": 1.72, "bonded": "C to 1 Al and 1 Cu; C to 1 Cu; C to 1 Al; H to 1 Al and 1 Cu"}, "after": {"eV_against_the_top_on_the_structures_mesh": -0.24, "parting_C16–H18_Å": 2.5, "bonded": "C to 1 Al and 1 Cu; C to 1 Cu; C to 1 Al; H to 1 Al and 1 Cu"}}, "at_the_top": {"bonds_to_the_slab_Å": {"C1–Al(s)": [2.02], "C1–Cu(s)": [2.21], "C2–Cu(s)": [2.24], "C10–Al(s)": [2.08], "H18–Cu(s)": [1.78], "H18–Al(s)": [1.89]}, "own_bonds_Å": {"C1–C2": 1.4, "C2–C4": 1.51, "C4–C7": 1.53, "C7–C10": 1.54, "C10–C12": 1.47, "C12–C14": 1.38, "C1–C16": 1.47, "C14–C16": 1.44}, "bader_charge_e": -1.68, "bader_charges_e": {"C1": -0.7, "C2": -0.11, "C4": 0.05, "C7": 0.06, "C10": -0.53, "C12": -0.05, "C14": -0.05, "C16": -0.09}, "work_function_eV": {"clean": 4.6, "with_it": 4.14}, "d_band_centre_of_the_bonded_atoms_when_clean_eV": -3.3, "largest_move_of_a_slab_atom_Å": 0.47, "wavenumbers_cm-1": "891i 78 115 122 170 178 212 265 286 316 369 384 455 536 546 683 692 732 770 786 798 830 851 874 904 934 1006 1021 1038 1068 1114 1151 1183 1203 1281 1289 1296 1317 1341 1361 1411 1428 1431 1440 1511 2893 2916 2934 2939 2971 2991 2999 3008 3024", "structure_Å": "C1 0.00 0.00 1.35; C2 -0.63 -1.18 1.76; H3 -1.67 -1.33 1.44; C4 -0.19 -2.01 2.94; H5 0.32 -1.35 3.66; H6 -1.09 -2.39 3.44; C7 0.72 -3.21 2.66; H8 0.16 -3.97 2.07; H9 0.94 -3.69 3.63; C10 2.07 -2.90 1.98; H11 2.75 -3.75 2.20; C12 2.79 -1.66 2.29; H13 3.85 -1.82 2.53; C14 2.42 -0.33 2.35; H15 3.22 0.32 2.72; C16 1.29 0.44 1.90; H17 1.25 1.45 2.32; H18 2.08 1.31 0.65; Cu(s) 0.12 -1.42 -0.33; Al(s) -0.98 1.10 -0.03; Al(s) 1.90 -3.13 -0.08; Al(s) 2.22 0.14 -0.83; Cu(s) 3.15 2.41 -0.26"}}, "run_times": ["a search for a fragment's poses with the learned potential PET-MAD (90 atoms): 649 s on 16 vCPUs (Intel Xeon).", "a search for a step's saddles with the learned potential PET-MAD (90 atoms): 1,287 s on 16 vCPUs (Intel Xeon).", "rev-vdW-DF2 search for a saddle and its ends in our DFT code, with the learned potential PET-MAD choosing the steps (90 atoms): 752 s on 16 vCPUs (Intel Xeon).", "rev-vdW-DF2 relaxation of a slab in our DFT code (72 atoms): 53 s on 16 vCPUs (Intel Xeon).", "rev-vdW-DF2 single point on a slab in our DFT code, with a search for lower electronic states, 3 runs (72 to 90 atoms): 18 to 301 s each on 16 vCPUs (AMD EPYC, Intel Xeon).", "r²SCAN+rVV10 single point on a slab in our DFT code, with a search for lower electronic states, 2 runs (72 to 90 atoms): 152 to 345 s each on 16 vCPUs (Intel Xeon).", "optB88-vdW single point on a slab in our DFT code, with a search for lower electronic states, 2 runs (72 to 90 atoms): 28 to 148 s each on 16 vCPUs (AMD EPYC, Intel Xeon).", "RPBE single point on a slab in our DFT code, with a search for lower electronic states, 2 runs (72 to 90 atoms): 21 to 37 s each on 16 vCPUs (AMD EPYC).", "searches for saddles and their ends with a learned potential, and not DFT (90 atoms): 8 s on one shared H100.", "rev-vdW-DF2 force constants of an adsorbate by finite differences in our DFT code, 3 runs (90 atoms): 526 to 679 s each on 16 vCPUs (AMD EPYC, Intel Xeon)."]}